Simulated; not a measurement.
{"formula": "Mg3Rh2Si3", "space_group": "Pnma", "property": "orbital make-up of the electronic states", "method": {"name": "r²SCAN, with Löwdin's projections of the states", "program": "our DFT code", "known_error": "In our tests on 61 crystals, our DFT code and VASP agreed within 0.05 eV on a centre and 1 point on a share nine times in ten, but another choice of orbitals often changes a share by 10 to 60% of itself, and typically moves a centre by 0.1 eV, or by 0.3 for an early metal's d and 0.7 for a metal's p."}, "notes": ["Our DFT code projects the states on free atoms' orbitals, made orthogonal by Löwdin's method, and our own script averages over energy, so counts and shares are approximate.", "A shell's centre is the mean energy of the middle 80% of its filled states, over all its element's atoms, and its marks are the means around their 10% and 90% points. Its count includes its share of the bonds, so a formally empty shell has one too.", "Energies are from the Fermi level, and states are counted down to −12 eV, or −17 for Si 3p. A shell may have gaps between its marks, so its centre is a mean and needn't be a level. Weight in a distant band can pull a mark far out, and the centre too.", "Densities of states are of both spins, and are converged to about 5%, except beside narrow peaks and in dips. Those at the Fermi level are averaged over about 0.1 eV, so beside a steep edge they take in its tail.", "The rest of the states lies in shells that aren't named, such as most elements' outer s, or in no orbital, as between the atoms. Most metals' empty p shells aren't projected on, so their neighbours' counts and shares take in part of that weight."], "caution": "The crystal's structure or ground state is in some doubt; see the notes after the results.", "structure": {"cell": {"a": 7.1, "b": 14.474, "c": 5.176}, "sites": [["Mg", "4c", 0.1891, 0.25, 0.1144], ["Mg", "8d", 0.029, 0.1186, 0.606], ["Rh", "8d", 0.114, 0.608, 0.8937], ["Si", "4c", 0.3404, 0.25, 0.6192], ["Si", "8d", 0.1793, 0.0326, 0.1107]], "relaxed_in": "r²SCAN", "starting_structure": "a calculated one from the Alexandria database"}, "values": {"filled_shells": {"Rh 4d": {"electrons_per_atom": 8.6, "centre_eV": -3.69, "lower_mark_eV": -5.7, "upper_mark_eV": -1.8}, "Si 3p": {"electrons_per_atom": 3.2, "centre_eV": -3.75, "lower_mark_eV": -6.6, "upper_mark_eV": -0.8}}, "states_at_the_fermi_level_per_eV_per_atom": 0.39, "mean_states_per_eV_per_atom_in_ranges_from_the_fermi_level": {"−1.5 to 0 eV": 0.33, "−0.3 to 0 eV": 0.33, "0 to 0.3 eV": 0.34, "0 to 1.5 eV": 0.36}, "shares_at_the_fermi_level_percent": {"Si 3p": 47, "Rh 4d": 26, "the rest": 27}, "states_at_the_fermi_level_per_eV_per_atom_of_its_element": {"Rh 4d": 0.4, "Si 3p": 0.49}}, "ground_state": {"method": "r²SCAN", "program": "our DFT code", "energy_above_hull_meV_per_atom": 86, "magnetic_order": "none"}, "notes_on_the_results": {"notes": ["Within 1.5 eV of the Fermi level the density of states, per eV and atom and averaged over about 0.1 eV, is highest (0.45) at the lower end of that range. Within 1.5 eV of the Fermi level it is lowest (0.20) at −0.35 eV.", "The remaining notes are on the crystal's structure and ground state.", "Started from a learned potential's guess instead, DFT relaxes the crystal into another form, with space group Pnma and 16.78 Å³ per atom, which is 11 meV per atom lower, and which the energy above the hull doesn't count."]}, "run_times": {"this_property": ["Our DFT code, r²SCAN single point with density of states (32 atoms, 105 k-points, 650-point k-mesh for the density of states): 72 s on 16 vCPUs (Intel Xeon)."]}}